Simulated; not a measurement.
{"step": "Ti(NH2)CpCl* → Ti(HCl)Cp(NH)*", "abbreviations": {"Cp": "cyclopentadienyl, C5H5"}, "face": "TiN(100)", "about": "Part of a network of reactions for the thermal atomic layer deposition of TiN on itself. The slab was cut from the crystal at rev-vdW-DF2's lattice (a = 4.230 Å), and is 6.4 Å thick, with its lowest 50% of atoms held and N and Ti outermost. In rev-vdW-DF2 it had the lowest surface energy of 6 endings with the film's own formula, of 6 low-index faces that aren't polar, each in its smallest cell. In rev-vdW-DF2's tests of this slab with Cl, CO and an adatom, a finer k-mesh than the energies' moved an energy of adsorption by up to 0.03 eV (1.4%), a wider cell (where the site was the same) by 0.010 eV (0.5%), and more held layers by 0.12 eV (6.2%), where the percentages are of those energies' mean size. Its low work function can bring the program's warning of density in the vacuum, but 7.5 Å more vacuum moved the energies of NH₃, NH₂ and Br by under 0.001 eV (0.1% of their binding). Vibrations are taken on a rigid slab, so by the reduced mass the stretch of a bond to one of its N, other than H's, can be a quarter or more too low.", "method": "Plane-wave PAW DFT in our DFT code. rev-vdW-DF2 made the structures and vibrations, from starts that learned potentials proposed, and r²SCAN+rVV10, optB88-vdW and RPBE are single points on those structures. optB88-vdW is close kin to rev-vdW-DF2, so their agreement shows little, and RPBE has no dispersion, so it binds large fragments too weakly. A star marks what is adsorbed. Each fragment is alone in its cell on a clean face, where a film that grows is crowded and rough. Energies are electronic, with no zero-point energy unless they say so. The slab is Ti48N48, with its lowest 48 atoms held, in a cell of 1.07 nm² by 25 Å, with a dipole correction. Its k-mesh is 2×2 shifted for structures and 3×3 for energies, which are extrapolated from a Gaussian smearing of 0.2 eV. Each energy had a search for lower electronic states. rev-vdW-DF2's also tested for a magnet, and the other methods have spin only where it found one. Reactants and products are each at their lowest found, and apart, from runs that aren't among those timed here.", "search": "The learned potential PET-MAD began 36 scans and 80 guesses with the bonds half made, and refined the lowest.", "known_errors": ["Against 9 binding energies of H, O and small molecules on Ru, Rh and Ir, derived from measurements, the mean absolute error was 0.33 eV (29% of the mean size) in rev-vdW-DF2, 0.49 (43%) in r²SCAN+rVV10, 0.33 (29%) in optB88-vdW and 0.29 (25%) in RPBE. In rev-vdW-DF2, all of them were too strong. RPBE's error is mostly that of NH₃ and two alkanes, which it binds too weakly or not at all. In rev-vdW-DF2, 7 differences between them of over 0.2 eV (0.61 on average) were 25% off, and 100% had the right sign. So rev-vdW-DF2 missed our pass mark (0.2 eV and 25%, with differences under 50% off and 85% right in sign). Trends between faces are barely tested. No measured case had a halogen, a precursor or a large ligand, or was on Mo or a compound.", "In all 26 whole reactions that were checked against tabulated enthalpies (of metal halides, carbonyls and RuO₄), all four methods put the way from the gaseous precursor to the film too far uphill, by a mean 1.6 to 1.9 eV a molecule (47% to 57% of the mean size). Their spread doesn't show this error, and how it's shared among the steps is unknown.", "A random 162 steps were searched again on PET-MAD alone, about three times as hard and from another seed. In rev-vdW-DF2 its top was over 0.1 eV lower (about 14% of a typical barrier) in 24, and that much higher in 11. Only 10 of the lower ones were converged saddles that lead to the products, and those were at most 0.5 eV lower.", "As a test of the program alone, VASP made r²SCAN+rVV10 single points on the same structures for 1099 steps of smaller fragments without spin. Its barriers differed from our DFT code's by a mean 0.004 eV (0.6% of their mean size), and by at most 0.03."], "outcome": "Its barrier is unknown, which doesn't show that the step is slow. The search with the potential found no path from these reactants to these products.", "notes": ["Ti(HCl)Cp(NH)* has no energy, as it relaxed to TiCp(NH)Cl* + H*."], "run_times": ["a search for a fragment's poses with the learned potential PET-MAD (111 atoms): 683 s on 16 vCPUs (AMD EPYC).", "a search for a step's saddles with the learned potential PET-MAD (111 atoms): 1,880 s on 16 vCPUs (Intel Xeon)."]}